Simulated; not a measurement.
{"material": "Co(0001) on BaO(001) (rock salt structure)", "family": "metal films on oxides and halides", "design": {"metal": "Co(0001)", "substrate": "BaO(001)"}, "interface": "Co(0001) on BaO(001) (rock salt structure)", "metal_structure": "hcp", "model": "A clean film on a clean face, at 0 K. It is strained to a common cell with at least six of its atoms to a layer, and never to a smaller one or a multiple of that, even where the two lattices match, so it usually meets the face at many different sites. The work of adhesion is the work to part them, or twice the metal's surface energy if that is less. The contact angle follows from it by the Young–Dupré equation.", "method": "r²SCAN+rVV10 with PAW at 450 eV, in the DFT code. The learned potential PET-MAD searched for the face's reconstruction and the film's placing, and DFT relaxed the lowest that it found, with the ceramic's lower half held and the film's outer layers rigid. There is no dipole correction. Each material's crystal and surface energy, and an insulator's band edges, were calculated once beforehand, and aren't among this design's timed runs.", "check_against_measurements": {"summary": "The work of adhesion was compared with published wetting, mostly read at second hand (Harding 1970, Ogino 1973, Li 1992, Gladkikh 2015, and others). Nearly all is of liquid drops, whose works were divided by 0.78, the median ratio of the liquids' measured tensions to the calculated surface energies. On 46 pairs, changes were 0.73 J/m² off, against 0.84 for predicting none, but changes of substrate alone were no better than predicting none, and Fe, Co and Ni on silica came out about 1 J/m² too low. So the least change is supported only for a change of metal. A single contact angle, fitted to all pairs, does better, at 0.60. Pairs that reacted in the laboratory were left out, though some are allowed here, such as Ti on MgO. The angle was not scored, and the height and the barrier are unchecked. Three pairs that were found later, on Y₂O₃ and BaTiO₃, were missed by 0.4 to 0.6 J/m², and leave those figures nearly as they are. Only 16 of the listed crystals were compared, so the rest are unchecked, as are films of Sb, Bi and compounds.", "properties": {"work of adhesion": {"bar": "missed, with an error in a change of 0.73 J/m² where at most 0.45 was allowed, and 73% of signs right where 80% were needed", "least_change_taken_as_resolved": "0.8 J/m²"}}, "failed": {"a work of adhesion's change between two substrates": "an error in a change of 0.68 J/m², against a bar of 0.45 and 0.60 for predicting no change"}}, "warnings": ["The pair was screened for reactions by a potential with no spin, which can miss this metal's."], "work_of_adhesion_J_per_m2": 1.12, "work_to_part_J_per_m2": 1.12, "work_to_part_before_sides_relax_J_per_m2": 1.83, "work_to_part_by_PET_MAD_J_per_m2": 1.03, "given_back_as_sides_relax_J_per_m2": {"film": 0.38, "ceramic": 0.33}, "contact_angle_degrees": 124, "metal_surface_energy_J_per_m2": 2.55, "ceramic_surface_energy_mean_of_both_faces_J_per_m2": 0.56, "first_layer_above_highest_ceramic_atom_angstrom": 2.56, "first_layer_to_nearest_ceramic_atom": {"Co–Ba": {"least_angstrom": 3.21, "mean_angstrom": 3.44, "film_atoms": 15, "film_atoms_near_the_least": 14, "near_means_within_angstrom": 0.35}, "Co–O": {"least_angstrom": 1.81, "mean_angstrom": 3.38, "film_atoms": 15, "film_atoms_near_the_least": 2, "near_means_within_angstrom": 0.35}}, "in_the_top_angstrom_of_a_cell_of_the_bare_face": "1 Ba and 1 O", "area_angstrom2": 76.1, "film_principal_strains": [0.0012, -0.0366], "angle_as_laid_between_film_shortest_in_plane_bond_and_face_shortest_repeat_degrees": 12.5, "k_mesh": [3, 3, 1], "electron_barrier_with_HSE06_edges_eV": 1.48, "ceramic_HSE06_gap_on_its_mesh_eV": 3.27, "barrier_range_over_the_middle_atoms_eV": 1.05, "barrier_definition": "The bulk's HSE06 conduction edge, lined up on the electrostatic potential at the slab's middle atoms, less the slab's r²SCAN+rVV10 Fermi level. The range is the span of those atoms' line-ups. That span is between single sites of a thin, relaxed slab, and isn't the mean's error. In 173 test designs the innermost atoms alone moved the mean by at most about 0.25 eV.", "bulk_HSE06_and_r2SCAN_edges_seconds_on_16_CPUs": 16, "structure_relaxed_by_PET_MAD": {"cell_angstrom": [[3.902, 7.803, 0.0], [-7.803, 3.902, 0.0], [0.0, 0.0, 25.492]], "elements": ["Ba", "Ba", "Ba", "Ba", "Ba", "O", "O", "O", "O", "O", "Ba", "Ba", "Ba", "Ba", "Ba", "O", "O", "O", "O", "O", "Ba", "Ba", "Ba", "Ba", "Ba", "O", "O", "O", "O", "O", "Co", "Co", "Co", "Co", "Co", "Co", "Co", "Co", "Co", "Co", "Co", "Co", "Co", "Co", "Co", "Co", "Co", "Co", "Co", "Co", "Co", "Co", "Co", "Co", "Co", "Co", "Co", "Co", "Co", "Co", "Co", "Co", "Co", "Co", "Co", "Co", "Co", "Co", "Co", "Co", "Co", "Co", "Co", "Co", "Co", "Co", "Co", "Co", "Co", "Co", "Co", "Co", "Co", "Co", "Co", "Co", "Co", "Co", "Co", "Co"], "positions_angstrom": [[-1.952, 5.848, 5.5], [-1.952, 9.75, 5.5], [-5.854, 5.848, 5.5], [1.949, 5.848, 5.5], [-1.952, 1.947, 5.5], [-3.928, 7.787, 5.596], [3.875, 7.787, 5.596], [-0.027, 3.886, 5.596], [-0.027, 7.787, 5.596], [-3.928, 3.886, 5.596], [-3.902, 3.902, 8.231], [-3.902, 7.803, 8.231], [0.0, 0.0, 8.231], [0.0, 3.902, 8.231], [0.0, 7.803, 8.231], [-1.951, 5.852, 8.231], [-1.951, 9.754, 8.231], [-5.852, 5.852, 8.231], [1.951, 5.852, 8.231], [-1.951, 1.951, 8.231], [-1.771, 5.792, 11.192], [-1.93, 9.756, 11.131], [-6.028, 5.904, 11.191], [1.92, 5.96, 11.133], [-1.908, 1.856, 11.127], [-3.736, 7.847, 11.597], [-7.793, 3.941, 10.802], [0.016, 3.91, 10.797], [0.02, 7.783, 10.8], [-4.008, 3.88, 11.578], [-1.91, 9.76, 14.159], [-2.608, 12.083, 14.114], [-4.983, 12.586, 14.132], [-7.376, 13.156, 14.108], [-1.119, 13.939, 14.152], [-3.51, 14.442, 14.149], [-5.831, 14.996, 14.144], [-0.258, 11.61, 13.388], [0.336, 15.727, 13.4], [-1.896, 16.233, 14.134], [-4.216, 16.784, 14.14], [1.188, 13.401, 14.156], [-0.338, 18.07, 14.116], [-2.722, 18.647, 14.146], [-5.082, 19.138, 14.107], [-0.558, 10.237, 16.0], [-1.324, 12.528, 16.004], [-3.675, 13.062, 16.025], [-6.033, 13.579, 16.013], [0.215, 14.392, 16.026], [-2.127, 14.885, 16.044], [-4.476, 15.415, 16.044], [-6.828, 15.929, 16.039], [1.761, 16.184, 16.021], [-0.544, 16.692, 15.993], [-2.904, 17.232, 16.033], [-5.254, 17.758, 16.017], [-2.908, 10.723, 16.04], [-5.252, 11.237, 16.029], [-3.706, 19.589, 16.03], [-1.884, 9.767, 17.988], [-2.664, 12.108, 17.988], [-5.005, 12.628, 17.988], [-7.346, 13.149, 17.988], [-1.104, 13.929, 17.988], [-3.445, 14.449, 17.988], [-5.786, 14.969, 17.988], [-0.323, 11.588, 17.988], [0.457, 15.75, 17.988], [-1.884, 16.27, 17.988], [-4.225, 16.79, 17.988], [1.237, 13.409, 17.988], [-0.323, 18.091, 17.988], [-2.664, 18.611, 17.988], [-5.005, 19.131, 17.988], [-0.583, 10.201, 19.992], [-1.364, 12.542, 19.992], [-3.705, 13.062, 19.992], [-6.046, 13.582, 19.992], [0.197, 14.362, 19.992], [-2.144, 14.883, 19.992], [-4.485, 15.403, 19.992], [-6.826, 15.923, 19.992], [1.758, 16.183, 19.992], [-0.583, 16.704, 19.992], [-2.924, 17.224, 19.992], [-5.265, 17.744, 19.992], [-2.924, 10.721, 19.992], [-5.265, 11.241, 19.992], [-3.705, 19.565, 19.992]]}, "structure_relaxed_by_DFT": {"cell_angstrom": [[3.902, 7.803, 0.0], [-7.803, 3.902, 0.0], [0.0, 0.0, 25.492]], "elements": ["Ba", "Ba", "Ba", "Ba", "Ba", "O", "O", "O", "O", "O", "Ba", "Ba", "Ba", "Ba", "Ba", "O", "O", "O", "O", "O", "Ba", "Ba", "Ba", "Ba", "Ba", "O", "O", "O", "O", "O", "Co", "Co", "Co", "Co", "Co", "Co", "Co", "Co", "Co", "Co", "Co", "Co", "Co", "Co", "Co", "Co", "Co", "Co", "Co", "Co", "Co", "Co", "Co", "Co", "Co", "Co", "Co", "Co", "Co", "Co", "Co", "Co", "Co", "Co", "Co", "Co", "Co", "Co", "Co", "Co", "Co", "Co", "Co", "Co", "Co", "Co", "Co", "Co", "Co", "Co", "Co", "Co", "Co", "Co", "Co", "Co", "Co", "Co", "Co", "Co"], "positions_angstrom": [[-1.952, 5.848, 5.5], [-1.952, 9.75, 5.5], [-5.854, 5.848, 5.5], [1.949, 5.848, 5.5], [-1.952, 1.947, 5.5], [-3.928, 7.787, 5.596], [3.875, 7.787, 5.596], [-0.027, 3.886, 5.596], [-0.027, 7.787, 5.596], [-3.928, 3.886, 5.596], [-3.902, 3.902, 8.231], [-3.902, 7.803, 8.231], [0.0, 0.0, 8.231], [0.0, 3.902, 8.231], [0.0, 7.803, 8.231], [-1.951, 5.852, 8.231], [-1.951, 9.754, 8.231], [-5.852, 5.852, 8.231], [1.951, 5.852, 8.231], [-1.951, 1.951, 8.231], [-1.752, 5.798, 11.116], [-1.934, 9.76, 11.012], [-6.027, 5.9, 11.11], [1.924, 5.945, 11.074], [-1.895, 1.846, 11.08], [-3.74, 7.851, 11.557], [-7.784, 3.942, 10.78], [0.015, 3.896, 10.788], [0.014, 7.755, 10.782], [-4.017, 3.868, 11.547], [-1.925, 9.76, 14.22], [-2.618, 12.091, 14.222], [-5.022, 12.624, 14.258], [-7.418, 13.138, 14.195], [-1.119, 13.969, 14.244], [-3.478, 14.465, 14.242], [-5.862, 14.941, 14.277], [-0.26, 11.628, 13.353], [0.324, 15.716, 13.354], [-1.904, 16.289, 14.236], [-4.279, 16.779, 14.265], [1.15, 13.384, 14.266], [-0.33, 18.084, 14.211], [-2.716, 18.602, 14.255], [-5.145, 19.146, 14.231], [-0.55, 10.264, 16.122], [-1.296, 12.56, 16.14], [-3.664, 13.075, 16.181], [-6.02, 13.578, 16.212], [0.238, 14.443, 16.17], [-2.123, 14.904, 16.21], [-4.471, 15.412, 16.201], [-6.816, 15.94, 16.195], [1.764, 16.222, 16.175], [-0.535, 16.713, 16.127], [-2.9, 17.237, 16.202], [-5.24, 17.755, 16.217], [-2.898, 10.762, 16.221], [-5.246, 11.246, 16.188], [-3.701, 19.593, 16.182], [-1.914, 9.772, 18.258], [-2.694, 12.113, 18.258], [-5.035, 12.633, 18.258], [-7.376, 13.153, 18.258], [-1.133, 13.934, 18.258], [-3.474, 14.454, 18.258], [-5.815, 14.974, 18.258], [-0.353, 11.592, 18.258], [0.427, 15.754, 18.258], [-1.914, 16.274, 18.258], [-4.255, 16.795, 18.258], [1.208, 13.413, 18.258], [-0.353, 18.095, 18.258], [-2.694, 18.615, 18.258], [-5.035, 19.136, 18.258], [-0.613, 10.205, 20.262], [-1.393, 12.546, 20.262], [-3.734, 13.066, 20.262], [-6.075, 13.587, 20.262], [0.167, 14.367, 20.262], [-2.174, 14.887, 20.262], [-4.515, 15.407, 20.262], [-6.856, 15.928, 20.262], [1.728, 16.188, 20.262], [-0.613, 16.708, 20.262], [-2.954, 17.228, 20.262], [-5.295, 17.748, 20.262], [-2.954, 10.726, 20.262], [-5.295, 11.246, 20.262], [-3.734, 19.569, 20.262]]}, "notes_on_the_results": {"warnings": ["The ceramic's top, from which the height is taken, is at its highest O, and 0.60 Å above the bare face's. Of the atoms in its outer 1 Å, 2 of 5 O have risen by 0.69 to 0.70 Å and 4 of 5 Ba have risen by 0.12 to 0.16 Å. The rest have kept their heights within 0.1 Å."]}, "run_times": ["search of a film's placings with PET-MAD (90 atoms): 49 s on 16 vCPUs (Intel Xeon).", "r²SCAN+rVV10 relaxation of a slab, 5 runs (30 to 90 atoms): 49 to 1,470 s each on 16 vCPUs (AMD EPYC, Intel Xeon).", "r²SCAN+rVV10 levels of a slab (90 atoms): 132 s on 16 vCPUs (AMD EPYC)."]}